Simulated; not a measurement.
{"formula": "Ce6PaS12", "space_group": "R-3", "property": "magnetic ground state among collinear orders", "method": {"name": "r²SCAN+rVV10", "program": "dft", "known_error": "On compounds of Ce, Yb and the actinides in our tests, it told rightly whether a magnet has a net moment or is an antiferromagnet in 29 of 41, and gave moments to 30 of 43 that have no magnetic order. Its competing phases and elements may have used any of our builds. Put on one zero, their energies agreed within 0.13 meV per atom in nine of ten, but about one magnetic run in fifty ended in another state."}, "notes": ["The moments are spins alone, and a site's is that within a sphere whose radius is about 0.4 of its atom's shortest bond.", "A label such as S1 counts that element's sites, in the structure's order.", "The values with spin–orbit coupling rest on a further run, with no atom moved and the spins started along c. All the others leave it out. A small change in Ce's spin doesn't show that the coupling matters little.", "The polarisation is averaged over about 0.1 eV.", "Few compounds of Pa have been made, so a missing competing phase is likelier than usual.", "r²SCAN leaves the 4f electron of trivalent Ce at the Fermi level, which can make an insulator a metal. A partly filled 4f shell has several states in r²SCAN, and a calculation can end in one that is up to 0.1 eV per atom above the lowest.", "r²SCAN+rVV10 can give a metal moments that are too large, or that the real one lacks, and can choose the wrong order.", "The moment on Ce is the spin alone, without the orbital moment, which opposes the spin and is usually larger."], "caution": "Some of these results are doubtful; see the notes after them.", "values": {"magnetic_order": "ferromagnetic", "kind_of_order_is_decided_in_this_method": false, "net_moment_μB_per_formula_unit": 5.0, "magnetisation_T": 0.12, "site_moments_μB": {"Ce": 0.84, "S1": -0.04}, "spin_polarisation_at_fermi_level_percent": 100, "whole_band_gap_of_the_insulating_spin_eV": 2.18, "with_spin_orbit": {"sizes_of_spin_moments_μB": {"Ce": 0.83}, "net_spin_moment_μB_per_formula_unit": 4.93}, "without_it_on_the_same_k_points": {"sizes_of_spin_moments_μB": {"Ce": 0.84}, "net_spin_moment_μB_per_formula_unit": 5.0}, "list_of_orders": [{"order": "parallel spins", "energy_meV_per_magnetic_atom": 0}, {"order": "spins opposed in none of the Ce–Ce pairs at 4.39 Å, 1/3 at 4.43 Å and 2/3 at 5.21 Å", "energy_meV_per_magnetic_atom": 0.7}, {"order": "spins opposed in 1/3 of the Ce–Ce pairs at 4.39 Å, 1/3 at 4.43 Å and 1/3 at 5.21 Å", "energy_meV_per_magnetic_atom": 1.0}, {"order": "spins opposed in 1/3 of the Ce–Ce pairs at 4.39 Å, 2/3 at 4.43 Å and 2/3 at 5.21 Å", "energy_meV_per_magnetic_atom": 1.3}, {"order": "spins opposed in all of the Ce–Ce pairs at 4.39 Å, all at 4.43 Å and none at 5.21 Å", "energy_meV_per_magnetic_atom": 1.8}]}, "structure": {"cell": {"a": 12.263, "c": 11.536}, "sites": [["Ce", "18f", 0.0468, 0.2652, 0.642], ["Pa", "3a", 0, 0, 0], ["S", "18f", 0.0334, 0.2192, 0.3964], ["S", "18f", 0.0484, 0.2039, 0.8844]], "relaxed_in": "r²SCAN+rVV10", "starting_structure": "a calculated one from the Alexandria database"}, "ground_state": {"method": "r²SCAN+rVV10", "program": "dft", "energy_above_hull_meV_per_atom": 20}, "notes_on_the_results": {"notes": ["By their coarse meshes of k-points, the list's energies can be several meV off.", "The magnetic order is undecided, since the lowest states are too close to rank with confidence. One of them has opposed spins and no net moment, and the values are for another.", "This is the lowest state found from 14 collinear starts. The list's distances and energies, per Ce, are from rougher runs with fewer k-points, on the structure relaxed from parallel spins. With the full k-points, and relaxed only where that promised a gain, the best other state lies 0.7 meV per Ce higher. The list leaves out further states, from +1.4 up.", "The ground state's Fermi level lies less than 0.1 eV below a gap of about 0.7 eV, with 1 hole between them for every 19 atoms. It is a half-metal, with its gap in the minority spin."]}}